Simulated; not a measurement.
{"formula": "KCu2NbSe4", "space_group": "Ama2", "property": "point defect", "of": {"defect": "interstitial H"}, "method": {"name": "r²SCAN+rVV10 supercell at one k-point, searched from several starting structures in PBEsol, corrected for its size, and set against HSE06's band edges", "program": "VASP 6.6.1, with our DFT code for the band edges and the permittivity, and pydefect 0.10.1 for the correction", "known_error": "Hydrogen's levels were 0.07 eV from measured ones on average in eight semiconductors; formation energies were 0.5 eV off for Schottky and Frenkel pairs, nearly all in halides, and a like calculation of neutral oxygen vacancies was 0.8 eV off."}, "notes": ["Charges from +1 to −1 were calculated, in a supercell of 48 atoms whose images lie 9.5 Å apart. There, at one mean-value k-point, away from Γ, VASP relaxed twelve defect structures with PBEsol, and then, with r²SCAN+rVV10, the best at each charge that the defect held. A relaxation stops, often at its first step in the second functional, once it is predicted to gain under 4 meV more in the first or 8 meV in the second, and that gain is counted. One that runs out of steps may have up to 50 meV left. The size correction (after Kumagai and Oba) uses a static permittivity of 8.4 to 14.1 by axis.", "H₂ is taken as no richer than at 1000 K and 1 bar, and all else is at 0 K.", "Only its likeliest places were calculated, so a lower one may have been missed. Only the nearest neighbours are listed, so longer bonds may be left out.", "The remaining notes are on the crystal's structure and ground state.", "r²SCAN+rVV10 puts Cu's and Ag's filled d levels too high, so such a compound's gap is typically 0.6 to 1.1 eV too narrow, and can close."], "values": {"host_band_gap_eV": 2.21, "stable_charges": [1, -1], "transition_levels": [{"charges": "+1/-1", "above_valence_band_eV": 1.18, "below_conduction_band_eV": 1.03}], "formation_energy_with_fermi_level_at_valence_band_top_eV": {"+1": 0.81, "0": 2.16, "-1": 3.17}, "formation_energy_with_fermi_level_in_mid_gap_eV": 1.92, "growth_for_these_energies": {"favours_the_defect": "most", "chemical_potentials_from_elements_at_0_K_eV": {"H": -0.71}, "in_equilibrium_with": ["H₂ gas at 1000 K and 1 bar"]}, "capture_of_a_carrier": {"charge_before": 0, "captures": "electron", "zero_phonon_line_eV": 1.2, "relaxation_energy_eV": 0.49, "mean_phonon_energy_meV": 68, "huang_rhys_factor": null, "classical_barrier_to_nonradiative_capture_eV": 0.25, "emission_peak_if_radiative_eV": 0.71, "emission_width_at_300_K_eV": 0.46}}, "structure": {"cell": {"a": 7.62, "b": 18.814, "c": 5.639}, "sites": [["K", "4b", 0.25, 0.1822, 0], ["Cu", "4a", 0, 0, 0.2634], ["Cu", "4b", 0.25, 0.3929, 0.2453], ["Nb", "4b", 0.25, 0.3895, 0.7454], ["Se", "4b", 0.25, 0.2868, 0.4904], ["Se", "4b", 0.25, 0.4972, 0.4972], ["Se", "8c", 0.0089, 0.1076, 0.4964]], "relaxed_in": "r²SCAN+rVV10", "starting_structure": "a measured one from the Crystallography Open Database"}, "ground_state": {"method": "r²SCAN+rVV10", "program": "our DFT code", "energy_above_hull_meV_per_atom": 0, "magnetic_order": "none"}, "notes_on_the_results": {"notes": ["Aligned by the mean electrostatic potential, HSE06's valence-band top lies 0.42 eV below r²SCAN+rVV10's, and its conduction-band bottom 0.21 eV above r²SCAN+rVV10's, whose gap is 1.59 eV with the supercell's settings. Unless it is said below, a deep level stays put while those edges move, so its depth changes by that edge's shift.", "The level (+1/−1) takes more than one electron at once (negative U), and there the charge 0 lies 0.17 eV higher.", "At a charge of +1, it has 1 Se at 1.47 Å. At a charge of −1, it has 1 Nb at 1.81 Å, and one Se atom has moved 0.9 Å away from it.", "At a charge of 0 the defect can capture an electron from the conduction-band bottom, which frees 1.20 eV. The atoms then move, by 5.5 amu^½ Å in mass-weighted distance, and give 0.49 eV to phonons, so the emission peaks at 0.71 eV. Of that relaxation, 0.09 eV is the correction for the cell's size, mostly for the ions' polarisation beyond it. The motion and its forces are only those within the cell. By the forces that set off that motion, the phonons' mean energy is 68 meV, and so the Huang–Rhys factor is 7.3. That makes the band 0.43 eV wide at half its height in the cold, and 0.46 eV at 300 K. The two states' parabolas cross 0.25 eV up, which is the classical barrier to capture without light. Any error in HSE06's gap passes into these energies. This capture is at the level (0/−1), 1.01 eV above the valence-band top and 1.20 eV below the conduction-band bottom. That isn't among the levels above, since the state at a charge of 0 misses being stable by 0.17 eV where it comes nearest. In that state, with one unpaired electron and 67% of the atoms' spin on two Se and one H, it has 1 Nb at 1.87 Å. Stiff modes rule the phonons' mean energy, and far softer ones the atoms' motion, so that Huang–Rhys factor can't be trusted. In our tests in GaN, this method's emission peaks were 0.15 to 0.9 eV too low."]}, "run_times": {"this_property": ["Our DFT code, r²SCAN single point, 2 runs (16 atoms): 21 s (24 k-points) and 43 s (120 k-points) on 4 vCPUs (AMD EPYC).", "Our DFT code, r²SCAN single point with band energies (16 atoms, 24 k-points, bands at 50 k-points): 20 s on 16 vCPUs (AMD EPYC).", "Our DFT code, r²SCAN single point with band energies (16 atoms, 24 k-points, bands at 18 k-points): 38 s on 4 vCPUs (AMD EPYC).", "Our DFT code, HSE06 single point with band energies (16 atoms, 36 k-points, bands at 3 k-points): 4.2 min on 16 vCPUs (AMD EPYC).", "Our DFT code, r²SCAN single point with band energies (16 atoms, 48 k-points, bands at 4 k-points): 33 s on 4 vCPUs (Intel Xeon).", "Our DFT code, r²SCAN DFPT Γ-point phonons, permittivity and Born charges with their ground state (16 atoms, 48 k-points, further k-points of its own for the field's response): 1.9 min on 16 vCPUs (AMD EPYC).", "Our DFT code, r²SCAN DFPT Γ-point phonons with their ground state (16 atoms, 162 k-points): 2.4 min on 16 vCPUs (AMD EPYC).", "pydefect, finite-size charge corrections, 14 runs: 2 to 4 s each on 4 vCPUs (AMD EPYC), summing to 49 s.", "Its runs, timed or not, include those on the perfect crystal, and any on an element, but not those behind its hull of competing phases."]}}